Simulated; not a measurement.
{"stack_from_the_bottom_up": "C54 TiSi2(001) | about 7.5 B atoms per nm² | C54 TiSi2(001)", "subject": "The electrical resistance and the adhesion of a join that holds foreign atoms, such as an etch, a precursor or the air leaves, as at the floor of a via in a chip's wiring.", "series": ["Conductors on both sides of about 7.5 B atoms per nm² (what changes is the conductor)", "About 7.5 foreign atoms per nm² between two crystals of C54 TiSi2(001) (what changes is their element)"], "method": {"structure": "Plane-wave PAW r²SCAN in our DFT code, at 0 K, with a smooth cutoff centred on 450 eV and no spin–orbit coupling. The slab has 94 atoms and 59 Å², with vacuum beyond it and a dipole correction. Its crystals share one plane lattice, at which each bulk was relaxed along the normal. Each lead's outer planes keep that bulk's spacing, and the upper ones move as one block. The rest was relaxed with 12 k-points in the plane and 0.2 eV of Gaussian smearing, without spin.", "search": "The learned potentials PET-MAD-XS and PET-MAD proposed forms, in 1,305 relaxations and short anneals. Those varied each crystal's translation and twin, the foreign atoms' places, those of a compound's unlike atoms, and the number of each lead's atoms at its face (by whole formula units), which come from or go to its bulk. The first, independent searches ended 0.00, 0.13, 0.13 and 0.13 J/m² over PET-MAD's lowest, and others went on from their forms, so a lower one may well exist. r²SCAN relaxed 13 forms, and the lowest that kept both leads' crystals whole is given. The faces, their orientation and the repeat were chosen, and the foreign atoms were kept at the join and from forming a gas's molecules, so their loss wasn't tried.", "resistance": "Landauer transmission at zero bias between two semi-infinite perfect crystals, from plane-wave PAW DFT in our DFT code, in r²SCAN, PBEsol and LAK (the meta-GGA of Lebeda, Aschebrock and Kümmel), all on one structure. The junction's potential comes from a slab of 193 atoms, with about 15 Å or more of each crystal, k-points that span 38 Å or more, a Gaussian smearing of 0.1 eV and no search for lower electronic states. Each crystal's potential comes from a bulk run of its own. The plane waves fade out smoothly around 360 eV in r²SCAN, 330 eV in PBEsol and 570 eV in LAK. The conductance per area, G, is averaged over the electrons' energies at 300 K, with the atoms at rest, and is summed over 100 inequivalent k-points in r²SCAN, on a fixed mesh of 14×14. With G₁ and G₂ the perfect crystals' ballistic conductances, the specific resistance is 1/G − (1/G₁ + 1/G₂)/2, a formula that takes the arriving electrons' directions to be randomised. 1 fΩ m² is 10⁻¹⁵ Ω m².", "adhesion": "The work of separation is the least that was found for a cut at the join, with the foreign atoms free to take any place on either face, so a fast crack may need more. The leads' atoms only relax after each such move, though that can rebuild a face. None comes from or goes to the bulk on parting, so the faces keep any vacancies of the join. The potentials relaxed 695 partings, and r²SCAN their best 6. Those came from two independent searches, whose works agreed within 0.01 J/m². They tried other places for the foreign atoms only in cuts that ran among them or within about a plane of the nearest, though then from any depth, and only relaxed the other cuts. Each half keeps the stack's plane lattice, and was shaken and relaxed by r²SCAN, with no other search for reconstructions. The energies are single points with 28 k-points and 0.15 eV of smearing, extrapolated to none, each with a search for lower electronic states, which tries other magnetic orders in r²SCAN only. PBEsol and RPBE use r²SCAN's structures, scaled evenly to their own mean volume of the two leads."}, "checks_and_errors": {"resistance": "This method missed its lab check. On sharp joins of 27 pairs of elemental metals, the main method differed from the resistances measured in cold, mostly sputtered multilayers by a factor of 1.8 on average, with 16 too high, and several off by over threefold. A magnet counted by a quarter of the sum of its two spins' resistances. Without the 4 pairs that mix most in those samples the mean factor was 1.6. Where two pairs' measurements differ by over 75%, it ordered them rightly 83% of the time. Through a layer of h-BN it was many orders of magnitude under the one measurement, whose transferred sheet may not have been in clean contact. We found no usable measurement for a conducting liner, a residue or a compound's join. As a second code, SIESTA with TBtrans repeated 88 of our smaller junctions in PBEsol, on the same structures and by the same formula. Of those, 53 had a liner or residue, and 81 were drawn at random. It gave no result on 2 more. It hadn't finished 2 more. Our DFT code's whole resistance differed from SIESTA's by a median 1.9%, and by at most 17%.", "adhesion": "Works of adhesion missed our lab check, on 12 similar pairs, nearly all with Cu. Clean cells at 0 K differed from the measurements, most of which were made hot, by 99% of their size on average (10 too high).", "our_tests_of_these_stacks": "In 12 stacks, longer leads with refined k-points moved the resistance by under 4%, but by 9% through graphene. In eight, denser k-points moved the work by under 1%. The structure is far less sure. Nearly tied forms have differed twofold in resistance. In ten such joins a repeat of 1.6 to 2 times the area, with nearly the same amount, changed the resistance by a median 11% and by up to 33%. It changed the work by a median 11% and by up to 43%, except that the weakest join's doubled. Those changes include any misses of the searches. In 12 drawn at random, a search of twice the effort from another seed ended over 0.01 J/m² lower twice and higher twice, by up to 0.09 J/m² (about 4% of a typical work). ", "limits": "A join with foreign atoms is in the lowest form that was found with the conductors' faces free to rearrange, and not as a process would leave it. Leads of one conductor are aligned or twinned, so their clean join has no ordinary grain boundary and little or no resistance, whereas two conductors' has its own. The repeat is too small for wide islands. Semilocal functionals can make an oxide or a halide conduct too well."}, "layers_in_r²SCAN": {"lower TiSi2": {"crystal": "C54", "axes_of_its_indices_A": [4.8, 8.2, 8.5], "surface_cells": 3, "principal_strains_in_the_plane_percent": [0.0, 0.0], "strain_along_the_normal_percent": 0.0}, "B": {"atoms": {"B": 4}, "atoms_per_nm2": 6.8, "range_of_their_heights_A": 4.47}, "upper TiSi2": {"crystal": "C54", "axes_of_its_indices_A": [4.8, 8.2, 8.5], "surface_cells": 3, "principal_strains_in_the_plane_percent": [0.0, 0.0], "strain_along_the_normal_percent": 0.0, "least_angle_between_its_closest_rows_and_those_of_the_crystal_below_deg": 0}, "the_conductor's_atoms_at_the_join_beyond_two_perfect_faces": 0}, "resistance": {"by_method": {"r²SCAN": {"specific_resistance_fOhm_m2": 2.02, "conductance_per_fOhm_m2": 0.2578, "perfect_crystal's_ballistic_conductance_per_fOhm_m2": 0.539, "percent_of_channels_reflected": 52.1, "change_in_the_resistance_on_every_other_k_point_percent": -2.0}, "PBEsol": {"specific_resistance_fOhm_m2": 2.03, "conductance_per_fOhm_m2": 0.2571, "perfect_crystal's_ballistic_conductance_per_fOhm_m2": 0.538, "percent_of_channels_reflected": 52.2, "change_in_the_resistance_on_every_other_k_point_percent": -3.8}, "LAK": {"specific_resistance_fOhm_m2": 2.0, "conductance_per_fOhm_m2": 0.2599, "perfect_crystal's_ballistic_conductance_per_fOhm_m2": 0.543, "percent_of_channels_reflected": 52.1, "change_in_the_resistance_on_every_other_k_point_percent": -0.7}}, "range_across_methods_as_percent_of_their_mean": 1.3, "what_it_adds_to_a_via_of_10_by_10_nm_in_r²SCAN_ohm": 20.2}, "adhesion": {"the weakest cut": {"work_of_separation_J_m2": {"r²SCAN": 3.19, "PBEsol": 3.67, "RPBE": 2.75}, "B_atoms_on_each_half": {"lower": 2, "upper": 2}, "outer_layers_of_each_relaxed_half_ending_at_its_face": {"lower": "6 Si + 3 Ti / 1 B / 6 Si + 3 Ti + 1 B (over 0.7 Å) / 1 Si", "upper": "6 Si + 3 Ti / 2 B / 5 Si + 3 Ti (over 0.6 Å)"}, "work_functions_of_the_parted_faces_in_r²SCAN_eV": {"lower half": 4.78, "upper half": 4.41}}}, "other_low_forms": [{"r²SCAN_energy_over_the_given_form_J_m2": 0.011, "r²SCAN_specific_resistance_fOhm_m2": 2.03}, {"r²SCAN_energy_over_the_given_form_J_m2": 0.039, "r²SCAN_specific_resistance_fOhm_m2": 2.37}], "with_copper_for_comparison": {"Cu(111) | about 7.5 B atoms per nm² | Cu(111)": {"specific_resistance_fOhm_m2": {"r²SCAN": 0.353, "PBEsol": 0.345, "LAK": 0.369}, "work_of_separation_J_m2": {"r²SCAN": 2.71, "PBEsol": 2.92, "RPBE": 1.92}, "notes": ["On parting, 10 Cu of the leads moved by over 1 Å (up to 1.4), and the work includes whatever that rebuilding gains."]}}, "bonds_and_charges_in_r²SCAN": {"B": {"its_atoms": {"B": {"atoms": 4, "mean_bader_charge_e": -2.42}}, "their_neighbours": {"B-B": {"shortest_A": 3.39}, "B-Si": {"shortest_A": 1.99, "within_2.34_A": {"for_each_atom": 4.0, "mean_A": 2.02}}, "B-Ti": {"shortest_A": 2.52, "within_2.75_A": {"for_each_atom": 3.8, "mean_A": 2.61}}}, "the_leads'_atoms_within_its_range_of_heights": {"Si": {"atoms": 12, "mean_bader_charge_e": -0.15}, "Ti": {"atoms": 6, "mean_bader_charge_e": 1.29}}, "the_leads'_atoms_that_it_touches_beyond_that_range": {"Si": {"atoms": 6, "mean_bader_charge_e": -0.09}, "Ti": {"atoms": 5, "mean_bader_charge_e": 1.28}}}, "the leads' deeper relaxed planes": {"lower TiSi2": {"Si": {"atoms": 10, "mean_bader_charge_e": -0.61}, "Ti": {"atoms": 4, "mean_bader_charge_e": 1.24}}, "upper TiSi2": {"Si": {"atoms": 8, "mean_bader_charge_e": -0.6}, "Ti": {"atoms": 3, "mean_bader_charge_e": 1.23}}}, "net_bader_charge_e_per_nm2": {"B": -16.4}}, "notes": ["From the bottom up, the repeat's layers of atoms around the B are 6 Si + 3 Ti / 6 Si + 3 Ti / 1 B / 6 Si + 3 Ti / 1 B / 6 Si + 3 Ti / 2 B / 6 Si + 3 Ti / 6 Si + 3 Ti, with 2.1, 1.2, 1.0, 1.1, 1.2, 1.1, 1.3 and 2.1 Å between their mean heights. The plane there that the fewest bonds between the leads' atoms cross has 62% as many as in the lower crystal, counting a bond as fading from 2.62 to 2.93 Å.", "On parting, 1 Si of the leads moved by over 1 Å (up to 1.8), and the work includes whatever that rebuilding gains."], "structure": {"about": "The relaxed slab. Its first 18 atoms and its next 18 are perfect crystal, which the lower and the upper lead continue.", "cell_A": [[8.2279, 0.0, 0.0], [-4.1139, 7.1682, 0.0], [0.0, 0.0, 35.0]], "atoms_A": [["Si", 2.777, 4.779, 8.63], ["Si", -1.337, 2.389, 8.63], ["Si", 2.777, 0.0, 8.63], ["Si", 1.337, 2.389, 8.63], ["Si", 5.451, 0.0, 8.63], ["Si", 5.451, 4.779, 8.63], ["Ti", 0.0, 4.779, 8.63], ["Ti", 4.114, 2.389, 8.63], ["Ti", 0.0, 0.0, 8.63], ["Si", 3.394, 3.584, 6.5], ["Si", 7.508, 1.195, 6.5], ["Si", -0.72, 5.973, 6.5], ["Si", 0.72, 3.584, 6.5], ["Si", 4.834, 1.195, 6.5], ["Si", -3.394, 5.973, 6.5], ["Ti", 2.057, 5.973, 6.5], ["Ti", -2.057, 3.584, 6.5], ["Ti", 2.057, 1.195, 6.5], ["Ti", 2.05, 3.59, 24.137], ["Ti", 6.164, 1.2, 24.137], ["Ti", -2.064, 5.979, 24.137], ["Si", 0.713, 1.2, 24.137], ["Si", 0.713, 5.979, 24.137], ["Si", 4.827, 3.59, 24.137], ["Si", 3.387, 1.2, 24.137], ["Si", 3.387, 5.979, 24.137], ["Si", -0.727, 3.59, 24.137], ["Ti", -0.007, 2.395, 26.267], ["Ti", 4.107, 0.006, 26.267], ["Ti", 4.107, 4.785, 26.267], ["Si", 1.33, 0.006, 26.267], ["Si", 1.33, 4.785, 26.267], ["Si", 5.444, 2.395, 26.267], ["Si", 2.77, 2.395, 26.267], ["Si", 6.884, 0.006, 26.267], ["Si", -1.344, 4.785, 26.267], ["Si", -0.806, 6.14, 15.398], ["Si", 3.43, 3.571, 15.144], ["Si", 7.422, 1.333, 15.044], ["Si", -3.283, 5.825, 15.001], ["Si", 0.805, 3.412, 15.364], ["Si", 4.807, 1.233, 15.167], ["Ti", 2.011, 1.173, 15.164], ["Ti", 2.048, 5.97, 15.128], ["Ti", -1.993, 3.608, 15.142], ["Si", 2.815, 2.374, 12.953], ["Si", 6.922, 0.019, 12.935], ["Si", -1.491, 4.658, 12.771], ["Si", 1.324, 0.026, 12.927], ["Si", 1.493, 4.892, 12.784], ["Si", 5.39, 2.372, 12.946], ["Ti", 0.02, 2.438, 12.923], ["Ti", 0.003, 7.13, 12.954], ["Ti", 4.103, 4.764, 12.896], ["Si", 3.386, 1.188, 10.802], ["Si", 3.386, 5.994, 10.774], ["Si", -0.69, 3.575, 10.756], ["Si", 0.73, 1.2, 10.786], ["Si", 0.688, 5.986, 10.766], ["Si", 4.849, 3.561, 10.773], ["Ti", 2.066, 3.57, 10.769], ["Ti", 6.174, 1.195, 10.782], ["Ti", -2.066, 5.986, 10.768], ["Ti", 4.148, 0.024, 17.59], ["Ti", 4.06, 4.794, 17.558], ["Ti", -0.001, 2.364, 17.59], ["Si", 1.183, 4.897, 17.328], ["Si", 5.362, 2.595, 17.32], ["Si", -2.584, 7.102, 17.721], ["Si", 2.603, 6.89, 17.482], ["Si", -1.399, 4.788, 17.562], ["Si", 2.885, 2.24, 17.345], ["Ti", 2.039, 5.952, 19.808], ["Ti", 6.17, 3.549, 19.796], ["Ti", 2.044, 1.256, 19.814], ["Si", 0.566, 3.524, 19.961], ["Si", 4.664, 1.091, 19.96], ["Si", -3.382, 5.989, 19.812], ["Si", 3.551, 3.702, 19.949], ["Si", -0.579, 1.253, 19.954], ["Si", -0.775, 5.955, 19.807], ["Ti", -0.015, 4.798, 22.0], ["Ti", 4.109, 2.395, 22.004], ["Ti", -4.116, 7.158, 21.997], ["Si", 1.344, 2.401, 22.0], ["Si", 5.465, -0.002, 21.987], ["Si", 5.439, 4.787, 21.97], ["Si", 2.753, 4.791, 21.987], ["Si", -1.366, 2.386, 21.992], ["Si", 2.779, -0.002, 21.966], ["B", 6.161, 1.27, 18.605], ["B", 2.047, 3.584, 18.596], ["B", 0.075, 0.009, 16.293], ["B", -0.008, 4.789, 14.138]]}, "run_times": ["r²SCAN relaxation of a bulk crystal, in our DFT code (6 atoms): 24 s on 16 vCPUs (AMD EPYC).", "r²SCAN relaxation of the bulk crystals on their common plane lattice, in our DFT code (6 atoms): 42 s on 16 vCPUs (AMD EPYC).", "search for the stack's forms with the learned potentials PET-MAD-XS and PET-MAD, 7 runs (94 atoms): 932 to 1,347 s each on 16 vCPUs (AMD EPYC, Intel Xeon).", "r²SCAN relaxation of the stack, in our DFT code, 13 runs (91 to 94 atoms): 77 to 279 s each on 16 vCPUs (AMD EPYC, Intel Xeon, Intel Xeon 6975P-C, Intel Xeon Platinum 8488C).", "r²SCAN single point of a strained bulk crystal, in our DFT code (6 atoms): 46 s on 16 vCPUs (AMD EPYC).", "r²SCAN single point, in our DFT code, 5 runs (46 to 94 atoms): 247 to 2,721 s each on 16 vCPUs (AMD EPYC 9755, AMD EPYC 9R45, Intel Xeon, Intel Xeon 6975P-C, Intel Xeon Platinum 8488C).", "search for the weakest cut with the learned potentials PET-MAD-XS and PET-MAD, 2 runs (94 atoms): 195 to 203 s each on 16 vCPUs (AMD EPYC, Intel Xeon).", "r²SCAN relaxation of one of the parted halves, in our DFT code, 12 runs (46 to 48 atoms): 38 to 92 s each on 16 vCPUs (AMD EPYC, Intel Xeon, Intel Xeon 6975P-C).", "PBEsol relaxation of a bulk crystal, in our DFT code (6 atoms): 32 s on 16 vCPUs (AMD EPYC).", "PBEsol single point, in our DFT code, 3 runs (46 to 94 atoms): 129 to 501 s each on 16 vCPUs (AMD EPYC, AMD EPYC 9755, Intel Xeon).", "RPBE relaxation of a bulk crystal, in our DFT code (6 atoms): 37 s on 16 vCPUs (AMD EPYC).", "RPBE single point, in our DFT code, 3 runs (46 to 94 atoms): 130 to 363 s each on 16 vCPUs (AMD EPYC, Intel Xeon).", "r²SCAN transmission in our DFT code, 3 runs (193 atoms): 58 to 61 s each on one H100.", "PBEsol transmission in our DFT code (193 atoms): 54 s on one H100.", "LAK transmission in our DFT code (193 atoms): 112 s on one H100."]}